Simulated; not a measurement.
{"formula": "Sr3BiP", "space_group": "P2_1/c", "property": "Bader charges", "method": {"name": "r²SCAN+rVV10, with Bader's analysis of the density", "program": "our DFT code", "known_error": "In our tests on over 100 crystals, our DFT code's and VASP's mean charges of an element differed by 0.01 e in the median, and by about 0.3 e at most, in perchlorates, where our DFT code's match a calculation with all the electrons."}, "notes": ["A Bader charge is not an oxidation state: in a salt it's usually smaller, and in an alloy it also counts how the atoms share the space.", "Our own script averages the atoms' charges, and gives any maximum of the density on a bond between two like atoms of a non-metal or metalloid to those atoms.", "The values leave out spin–orbit coupling.", "The remaining notes are on the crystal's structure and ground state.", "Without spin–orbit coupling, the gap in r²SCAN+rVV10 of a compound of Pb, Bi or Po can be far wider than the real one, as it is in PbTe and Bi₂Te₃.", "With spin–orbit coupling a gap in r²SCAN+rVV10 is usually too narrow, so it needn't be nearer the real one than the gap without."], "caution": "The crystal's structure or ground state is in some doubt; see the notes after the results.", "values": {"mean_charges_e": {"Sr": 1.36, "Bi": -2.01, "P": -2.08}, "mean_basin_volumes_Å3": {"Sr": 22.7, "Bi": 60.4, "P": 45.6}}, "structure": {"cell": {"a": 9.275, "b": 8.483, "c": 8.976, "beta": 99.44}, "sites": [["Sr", "4e", 0.0485, 0.0004, 0.2171], ["Sr", "4e", 0.2571, 0.6123, 0.078], ["Sr", "4e", 0.3673, 0.2044, 0.9795], ["Bi", "4e", 0.4104, 0.5657, 0.7637], ["P", "4e", 0.0597, 0.2178, 0.5089]], "relaxed_in": "r²SCAN+rVV10", "starting_structure": "a calculated one from the Alexandria database"}, "ground_state": {"method": "r²SCAN+rVV10", "program": "our DFT code", "energy_above_hull_meV_per_atom": 62, "magnetic_order": "none"}, "notes_on_the_results": {"notes": ["The remaining notes are on the crystal's structure and ground state.", "The crystal lies 62 meV per atom above another structure of this formula, one built by analogy with a form of Ca₃BiP, in space group Pnma."]}, "run_times": {"this_property": ["Our DFT code, r²SCAN+rVV10 single point with Bader charges (20 atoms, 60 k-points): 21 s on 16 vCPUs (AMD EPYC)."]}}